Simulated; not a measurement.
{"formula": "K3LiCu2F9", "space_group": "P-3m1", "property": "magnetic ordering temperature, exchange couplings and magnons", "method": {"name": "r²SCAN fit to collinear orders' energies, with a classical Monte Carlo", "program": "The DFT code and UppASD 6.0.2", "known_error": "Our tests had too few crystals with such spins to give its error."}, "notes": ["These values belong to the calculated collinear order, which may well not be the real one, and another order would have others.", "The couplings are from the energies of collinear orders, with the relaxed crystal held. 13 runs were made, in cells of up to 30 atoms. The k-meshes have 48 to 135 points. The order's distortion, which is averaged out of the structure, is left out of these runs too. It lowers the calculated order, so the model can understate that order's stability and its ordering temperature.", "The Curie–Weiss temperature is much rougher than an ordering temperature, and can have the wrong sign where couplings compete.", "With the same couplings, quantum spins S would have mean-field and Curie–Weiss temperatures (S + 1)/S times as large as these classical ones.", "The remaining notes are on the crystal's structure and ground state.", "r²SCAN can choose the wrong magnetic order, or give one to a crystal that really has none."], "caution": "Some of these results are doubtful; see the notes after them.", "structure": {"cell": {"a": 5.599, "c": 6.879}, "sites": [["K", "1a", 0, 0, 0], ["K", "2d", "1/3", "2/3", 0.3467], ["Li", "1b", 0, 0, 0.5], ["Cu", "2d", "1/3", "2/3", 0.8323], ["F", "3e", 0.5, 0, 0], ["F", "6i", 0.17, 0.83, 0.6762]], "relaxed_in": "r²SCAN", "starting_structure": "a calculated one from the Alexandria database"}, "values": {"neel_temperature_K": null}, "ground_state": {"method": "r²SCAN", "program": "dft", "energy_above_hull_meV_per_atom": 14, "magnetic_order": "antiferromagnetic"}, "notes_on_the_results": {"notes": ["This fit gave KCuF₃ five times its measured temperature, so with spins on Cu none of the figures below is given as a value.", "They are fitted to E = −Σ J e·e over pairs of unit vectors, so a positive J favours parallel spins. There are 6 couplings, out to 7.9 Å, which take in those of longer bonds. Of the couplings, 3 are too small to tell from none, and taken as none. The fit misses the energies by 2.7 meV per spin, where those energies span 97 meV per spin. So large a misfit could hide weak couplings that matter, so the results are rough. The spins are Cu 1.5 μB, by the orders' net moments.", "The chief couplings in meV, each with the first atom's number of such neighbours and how their spins lie: Cu–Cu +7.7 (3 at 3.97 Å, 67% opposed), −15.9 (6 at 5.60 Å, 67% opposed), +7.7 (3 at 6.86 Å, parallel).", "All of one atom's couplings add up to: Cu +47.2 meV. In such a sum each counts as positive where it favours this order. In the model, parallel spins lie 48 meV per spin above this order, with the structure held.", "Cooled in UppASD, the model ends in a spiral or canted state, 1.2 meV per spin below this order. That gain is 4.7% of the cooled state's energy. In that state the Cu–Cu pairs at 5.60 Å that are parallel in this order have a mean cosine of 0.00, and the Cu–Cu pairs at 5.60 Å that are opposed in this order have a mean cosine of −0.71. The gain is under twice what the fit misses its own energies by, so it doesn't show which state is really lower.", "In a classical Monte Carlo (UppASD) the cooled state orders at 52 K, against 191 K in mean field. That state isn't the collinear order that was calculated. In one direction its order has next to no stiffness, since its layers or chains are hardly coupled or since couplings cancel, and a lone layer or chain of such spins never quite orders. So the Monte Carlo's figure is only an estimate: the temperature at which the order spreads across the finite sample that was simulated, or across one of its layers. Whether and where the real crystal orders would depend on its anisotropy and on quantum fluctuations, which are left out. The Curie–Weiss temperature is −190 K for these classical spins.", "The remaining notes are on the crystal's structure and ground state.", "In its magnetic order, a distortion strains the crystal by up to 1.5% and shifts atoms by up to 0.06 Å, which is averaged out in the structure that is given.", "Without a U, the gap in r²SCAN of a compound with moments on an open d shell can be several times too narrow."]}, "run_times": {"this_property": ["r²SCAN single point, 11 runs (30 atoms, spin-polarised): from 12 s (81 k-points) to 49 s (48 k-points) on 16 vCPUs (Intel Xeon), summing to 4.3 min.", "r²SCAN single point, 2 runs (15 atoms, 135 k-points, spin-polarised): 23 to 37 s each on 4 vCPUs (Intel Xeon).", "UppASD, classical Heisenberg Monte Carlo temperature scan with the model's ground state (4 spins and 24 couplings per cell, supercells of some thousands of spins): 70 s on 16 vCPUs (Intel Xeon).", "Together these used 91 vCPU-minutes."]}}